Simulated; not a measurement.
{"formula": "CoRhPt", "space_group": "I4mm", "property": "magnetic moments under pressure", "method": {"name": "r²SCAN, from cells of slightly less and more volume with the shape and atoms relaxed, at 0 K", "program": "dft", "known_error": "In our tests of r²SCAN on three strongly magnetic metals, the net moment's fall with pressure was within 12% of the measured one in two of them, but three times too small in YFe₂, and in 29 crystals whose d ln m/d ln V was 1 or more, another meta-GGA found no magnetic order in half, and typically differed by a factor of two in the rest."}, "notes": ["The values leave out spin–orbit coupling.", "The remaining notes are on the crystal's structure and ground state.", "r²SCAN puts the magnetic metals Cr, Fe and Co too low in energy beside many of their compounds, so one that has been made can seem unstable, most of all where that element is among its competing phases.", "The magnetic orders were compared without spin–orbit coupling, which is strong on Rh, and can change which is lowest.", "r²SCAN can give a metal moments that are too large, or that the real one lacks, and can choose the wrong order."], "values": {"log_moment_slope_with_log_volume": 0.49, "hydrostatic_bulk_modulus_GPa": 236}, "structure": {"cell": {"a": 2.705, "c": 11.132}, "sites": [["Co", "2a", 0, 0, 0], ["Rh", "2a", 0, 0, 0.3479], ["Pt", "2a", 0, 0, 0.6635]], "relaxed_in": "r²SCAN", "starting_structure": "a calculated one from the Alexandria database"}, "ground_state": {"method": "r²SCAN", "program": "dft", "energy_above_hull_meV_per_atom": 21, "magnetic_order": "ferromagnetic"}, "notes_on_the_results": {"notes": ["With 2% less and more volume (steps of 0.02 in ln V), and the shape and atoms relaxed, in the same magnetic order, the pressure changes by +4.95 and −4.47 GPa, which is a bulk modulus of 236 GPa. Each 1% of volume changes a by 0.30% and c by 0.41%.", "The integral of the spin density's size, which is 1.27 μB per atom, changes by −1.01% when squeezed and by +0.94% when stretched, so d ln m/d ln V is 0.49. The net moment changes by −0.033 and +0.031 μB per formula unit."]}, "run_times": {"this_property": ["r²SCAN relaxation in a fixed cell, 7 runs (3 atoms, 5,400 k-points, spin-polarised): from 10 s (1 step) to 27 s (2 steps) on 16 vCPUs, summing to 2.1 min."]}}